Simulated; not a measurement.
{"formula": "Hf2TaPd", "space_group": "P4/mmm", "property": "electric field gradients and quadrupole couplings", "method": {"name": "r²SCAN", "program": "our DFT code", "known_error": "In our tests on 74 crystals, 83 quadrupole couplings of various elements lay typically 10% from the measured ones, and within 25% four times in five, though small ones can be far off."}, "notes": ["The gradients are for atoms at rest. Vzz is the tensor's principal value of largest size. A coupling is the size of eQVzz/h, for the isotope's tabulated quadrupole moment Q (Stone, IAEA, INDC(NDS)-0833, 2021).", "Spin–orbit coupling is left out, which can move the gradients at and beside Hf and Ta. In our tests it moved some heavy elements' by next to nothing, and Bi's in Bi₂Se₃ by over half.", "The gradient at Pd is what is left of large parts that cancel. In our repeats of gradients over 0.3 × 10²¹ V/m² that passed our other checks, our DFT code's and VASP's sizes differed by over a quarter at 3 of 36 sites of Pd and 12 of 55 of Pt."], "caution": "Some of these results are doubtful; see the notes after them.", "structure": {"cell": {"a": 3.248, "c": 7.177}, "sites": [["Hf", "2g", 0, 0, 0.2574], ["Ta", "1c", 0.5, 0.5, 0], ["Pd", "1d", 0.5, 0.5, 0.5]], "relaxed_in": "r²SCAN", "starting_structure": "a calculated one from the Alexandria database"}, "values": {"sites": {"Hf": {"Vzz_1e21_V_per_m2": 3.04, "asymmetry": 0.0, "Vzz_axis": "along c", "isotope": "177Hf", "quadrupole_coupling_size_MHz": 248, "highest_NQR_line_MHz": 53.1}, "Ta": {"Vzz_1e21_V_per_m2": 28.0, "asymmetry": 0.0, "isotope": "181Ta", "quadrupole_coupling_size_MHz": 2150, "highest_NQR_line_MHz": 461}, "Pd": {"Vzz_1e21_V_per_m2": -8.54, "asymmetry": 0.0, "isotope": "105Pd", "quadrupole_coupling_size_MHz": 136, "highest_NQR_line_MHz": 40.9}}}, "ground_state": {"method": "r²SCAN", "program": "our DFT code", "energy_above_hull_meV_per_atom": 56, "magnetic_order": "none"}, "notes_on_the_results": {"notes": ["At Ta and Pd, a coarser mesh of k-points may change the gradient by up to a quarter, or by 0.04 × 10²¹ V/m² where it is small."]}, "run_times": {"this_property": ["Our DFT code, r²SCAN single point with electric field gradients (4 atoms, 12,672 k-points): 17 s on 16 vCPUs (AMD EPYC).", "Our DFT code, r²SCAN single point with electric field gradients (4 atoms, 5,184 k-points): 26 s on 4 vCPUs (AMD EPYC).", "Together these used 6.3 vCPU-minutes."]}}